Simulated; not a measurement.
{"formula": "Mg2Si", "space_group": "Fm-3m", "property": "point defect", "of": {"defect": "Sc on Mg's site"}, "method": {"name": "r²SCAN supercell at one k-point, searched from several starting structures in PBEsol, corrected for its size, and set against HSE06's band edges, with the energies of the states that are stable or nearly so from a larger supercell of 108 atoms", "program": "VASP 6.6.1, with our DFT code for the band edges and the permittivity, and pydefect 0.10.1 for the correction", "known_error": "Twenty donors' levels were 0.15 eV from measured ones on average, but the seven deeper than 0.1 eV were 0.4 off and the worst 1.4; formation energies were 0.5 eV off for Schottky and Frenkel pairs, nearly all in halides, and a like calculation of neutral oxygen vacancies was 0.8 eV off; those tests had no larger supercell."}, "notes": ["Charges from +1 to −1 were calculated, in a supercell of 48 atoms whose images lie 11.0 Å apart. There, at one mean-value k-point, away from Γ, VASP relaxed nine defect structures with PBEsol, and then, with r²SCAN, the best at each charge that the defect held. A relaxation stops, often at its first step in the second functional, once it is predicted to gain under 4 meV more in the first or 8 meV in the second, and that gain is counted. One that runs out of steps may have up to 50 meV left. The size correction (after Kumagai and Oba) uses a static permittivity of 19.7.", "Aligned by the mean electrostatic potential, HSE06's valence-band top lies 0.18 eV below r²SCAN's, and its conduction-band bottom 0.06 eV below r²SCAN's, whose gap is 0.45 eV with the supercell's settings. Unless it is said below, a deep level stays put while those edges move, so its depth changes by that edge's shift.", "Where Sc has a partly filled d or f shell, its levels are less sure, since r²SCAN misplaces such a shell.", "A DX centre isn't ruled out, since the search has missed that deep state of charge −1 in other such donors. Only the nearest neighbours are listed, so longer bonds may be left out."], "caution": "Some of these results are doubtful; see the notes after them.", "values": {"host_band_gap_eV": 0.56, "stable_charges": [1, 0], "further_charges_may_be_stable": true, "transition_levels": [{"charges": "+1/0", "above_valence_band_eV": 0.55, "below_conduction_band_eV": 0.01, "kind": "shallow donor"}], "formation_energy_with_fermi_level_at_valence_band_top_eV": {"+1": 0.13, "0": 0.68}, "formation_energy_with_fermi_level_in_mid_gap_eV": 0.41, "growth_for_these_energies": {"favours_the_defect": "most", "chemical_potentials_from_elements_at_0_K_eV": {"Sc": -1.16, "Mg": 0.0}, "in_equilibrium_with": ["elemental Mg", "solid Sc₂MgSi₂ (structure by analogy)"]}}, "structure": {"cell": {"a": 6.338}, "sites": [["Mg", "8c", 0.25, 0.25, 0.25], ["Si", "4a", 0, 0, 0]], "relaxed_in": "r²SCAN", "starting_structure": "a measured one from the Crystallography Open Database"}, "ground_state": {"method": "r²SCAN", "program": "our DFT code", "energy_above_hull_meV_per_atom": 0, "magnetic_order": "none"}, "notes_on_the_results": {"notes": ["With r²SCAN, VASP also relaxed the states that are stable or nearly so in a larger supercell, of 108 atoms whose images lie 14.2 Å apart, and corrected them likewise. That changed their energies by −0.06 eV at +1 and +0.04 eV at 0. The results include those changes, while the structures and any other state's energy are the first cell's. Counting from the valence-band top, the first cell alone gave (+1/0) shallow, under 0.01 eV from the conduction-band bottom by a hydrogen-like model.", "The level (+1/0) is shallow: no deeper state of its electron was found by a search that began in PBEsol, and a hydrogen-like model with a calculated band mass of 0.28 free-electron masses binds it by under 0.01 eV.", "At a charge of +1, it has 4 Si at 2.70 Å and 6 Mg at 3.21 Å, where Mg had 4 Si at 2.74 Å and 6 Mg at 3.17 Å.", "With the Fermi level at the valence-band top, the formation energy is 1.64 eV at a charge of −1. By these runs that charge is never stable, and in a larger cell the defect may not keep it.", "The remaining notes are on the crystal's structure and ground state.", "In r²SCAN, a gap as narrow as this crystal's is often half the real one, or less."]}, "run_times": {"this_property": ["Our DFT code, r²SCAN single point (3 atoms, 5×5×5 k-mesh): 4 s on 4 vCPUs (AMD EPYC).", "Our DFT code, HSE06 single point with band energies (3 atoms, 6×6×6 k-mesh, bands at 1 k-point): 7 s on 16 vCPUs (AMD EPYC).", "Our DFT code, r²SCAN single point with band energies (3 atoms, 7×7×7 k-mesh, bands at 4 k-points): 4 s on 4 vCPUs (AMD EPYC).", "Our DFT code, r²SCAN DFPT Γ-point phonons, permittivity and Born charges with their ground state (3 atoms, 6×6×6 k-mesh, 9×9×9 k-mesh for the density and further k-points of its own for the field's response): 16 s on 4 vCPUs (AMD EPYC).", "pydefect, finite-size charge corrections, 10 runs: 2 to 3 s each on 4 vCPUs (AMD EPYC), summing to 28 s.", "Its runs, timed or not, include those on the perfect crystal, and any on an element, but not those behind its hull of competing phases."]}}